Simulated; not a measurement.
{"formula": "Cs2Sr2BiP", "space_group": "P4mm", "property": "electric field gradients and quadrupole couplings", "method": {"name": "r²SCAN+rVV10", "program": "dft", "known_error": "In our tests on 74 crystals, 83 quadrupole couplings of various elements lay typically 10% from the measured ones, and within 25% four times in five, though small ones can be far off."}, "notes": ["The gradients are for atoms at rest. Vzz is the tensor's principal value of largest size. A coupling is the size of eQVzz/h, for the isotope's tabulated quadrupole moment Q (Stone, IAEA, INDC(NDS)-0833, 2021, and for Bi arXiv:2503.19488). A site's number counts its element's sites in the structure's order. The gradients are calculated with harder PAW data than usual, which can change the gradients at elements other than Bi by about a tenth.", "Spin–orbit coupling is left out, which can move the gradients at and beside Bi. In our tests it moved some heavy elements' by next to nothing, and Bi's in Bi₂Se₃ by over half.", "The remaining notes are on the crystal's structure and ground state.", "Without spin–orbit coupling, the gap in r²SCAN+rVV10 of a compound of Pb, Bi or Po can be far wider than the real one, as it is in PbTe and Bi₂Te₃.", "With spin–orbit coupling a gap in r²SCAN+rVV10 is usually too narrow, so it needn't be nearer the real one than the gap without."], "structure": {"cell": {"a": 5.513, "c": 8.573}, "sites": [["Cs", "1a", 0, 0, 0], ["Cs", "1b", 0.5, 0.5, 0.2484], ["Sr", "2c", 0.5, 0, 0.6511], ["Bi", "1a", 0, 0, 0.4305], ["P", "1b", 0.5, 0.5, 0.8115]], "relaxed_in": "r²SCAN+rVV10", "starting_structure": "a calculated one from the Open Quantum Materials Database"}, "values": {"sites": {"Cs1": {"Vzz_1e21_V_per_m2": -1.86, "asymmetry": 0.0, "isotope": "133Cs", "quadrupole_coupling_size_MHz": 0.154, "highest_NQR_line_MHz": 0.033}, "Cs2": {"Vzz_1e21_V_per_m2": -1.99, "asymmetry": 0.0, "isotope": "133Cs", "quadrupole_coupling_size_MHz": 0.165, "highest_NQR_line_MHz": 0.035}, "Sr": {"Vzz_1e21_V_per_m2": -5.43, "asymmetry": 0.44, "isotope": "87Sr", "quadrupole_coupling_size_MHz": 40.0, "highest_NQR_line_MHz": 6.56}, "Bi": {"Vzz_1e21_V_per_m2": 15.1, "asymmetry": 0.0, "Vzz_axis": "along c (towards a neighbouring Cs)", "isotope": "209Bi", "quadrupole_coupling_size_MHz": 154, "highest_NQR_line_MHz": 25.7}, "P": {"Vzz_1e21_V_per_m2": 0.86, "asymmetry": 0.0}}}, "ground_state": {"method": "r²SCAN+rVV10", "program": "dft", "energy_above_hull_meV_per_atom": 36, "magnetic_order": "none"}, "notes_on_the_results": {"notes": ["By Löwdin's projections, Bi's p orbital along the axis of Vzz holds 1.27 electrons, and the two across it 1.35 each on average. These counts move charge from anions to cations, so they compare only between sites with like neighbours, and to about 0.03 electron. In our tests an imbalance of under 0.2 electron followed the gradient poorly."]}, "run_times": {"this_property": ["r²SCAN+rVV10 single point with electric field gradients (6 atoms, 150 k-points, 800 eV cutoff): 62 s on 4 vCPUs (Intel Xeon).", "r²SCAN+rVV10 single point (6 atoms, 150 k-points): 29 s on 4 vCPUs (Intel Xeon).", "Together these used 6.1 vCPU-minutes."]}}